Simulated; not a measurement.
{"formula": "Cd3ZnTe4", "space_group": "I-42m", "property": "orbital make-up of the electronic states", "method": {"name": "r²SCAN+rVV10, with Löwdin's projections of the states", "program": "our DFT code", "known_error": "In our tests on 61 crystals, our DFT code and VASP agreed within 0.05 eV on a centre and 1 point on a share nine times in ten, but another choice of orbitals often changes a share by 10 to 60% of itself, and typically moves a centre by 0.1 eV, or by 0.3 for an early metal's d and 0.7 for a metal's p."}, "notes": ["Our DFT code projects the states on free atoms' orbitals, made orthogonal by Löwdin's method, and our own script averages over energy, so counts and shares are approximate.", "A shell's centre is the mean energy of the middle 80% of its filled states, over all its element's atoms, and its marks are the means around their 10% and 90% points. Its count includes its share of the bonds, so a formally empty shell has one too.", "In our tests against measurement (in arXiv:1505.05245 and arXiv:2007.11150), r²SCAN put the d states of Zn and Cd 1.6 to 3.2 eV too high.", "Energies are from the valence-band top, and states are counted down to −17 eV. A shell may have gaps between its marks, so its centre is a mean and needn't be a level. Weight in a distant band can pull a mark far out, and the centre too.", "The shares of the highest filled and the lowest empty state are means over any states that are degenerate with them. Those within 0.3 eV can differ, since a flatter band nearby can outweigh that state.", "These states are calculated without spin–orbit coupling, which would split Te 5p.", "The remaining notes are on the crystal's structure and ground state.", "The gap in r²SCAN+rVV10 is typically 20 to 30% too narrow, by our tests.", "With spin–orbit coupling a gap in r²SCAN+rVV10 is usually too narrow, so it needn't be nearer the real one than the gap without."], "caution": "Some of these results are doubtful; see the notes after them.", "structure": {"cell": {"a": 6.41, "c": 12.792}, "sites": [["Cd", "2a", 0, 0, 0], ["Cd", "4d", 0, 0.5, 0.25], ["Zn", "2b", 0, 0, 0.5], ["Te", "8i", 0.2377, 0.2377, 0.3802]], "relaxed_in": "r²SCAN+rVV10", "starting_structure": "a calculated one from the Alexandria database"}, "values": {"filled_shells": {"Cd 4d": {"electrons_per_atom": 10.0, "centre_eV": -8.35, "lower_mark_eV": -8.5, "upper_mark_eV": -8.1}, "Zn 3d": {"electrons_per_atom": 10.0, "centre_eV": -6.75, "lower_mark_eV": -6.8, "upper_mark_eV": -6.7}, "Te 5s": {"electrons_per_atom": 1.9, "centre_eV": -10.88, "lower_mark_eV": -11.4, "upper_mark_eV": -7.5}, "Te 5p": {"electrons_per_atom": 5.1, "centre_eV": -2.1, "lower_mark_eV": -4.5, "upper_mark_eV": -0.7}}, "shares_within_0.3_eV_of_the_valence_band_top_percent": {"Te 5p": 93, "Cd 4d": 3, "Zn 3d": 1, "the rest": 3}, "shares_within_0.3_eV_of_the_conduction_band_bottom_percent": {"Te 5s": 26, "Te 5p": 10, "the rest": 64}, "shares_of_the_highest_filled_state_percent": {"Te 5p": 94, "Cd 4d": 3, "Zn 3d": 1, "the rest": 2}, "shares_of_the_lowest_empty_state_percent": {"Te 5s": 30, "the rest": 70}}, "ground_state": {"method": "r²SCAN+rVV10", "program": "our DFT code", "energy_above_hull_meV_per_atom": 4, "magnetic_order": "none"}, "notes_on_the_results": {"notes": ["At the conduction-band bottom the band is so light that few k-points lie near it, so the shares within 0.3 eV of it may be off by 10 points.", "The rest of the states lies in shells that aren't named, such as most elements' outer s, or in no orbital, as between the atoms. At the conduction-band bottom it is so large that the named shells are a poor description. Most metals' empty p shells aren't projected on, so their neighbours' counts and shares take in part of that weight."]}, "run_times": {"this_property": ["Our DFT code, r²SCAN+rVV10 single point with density of states (8 atoms, 5×5×5 k-mesh, 10×10×10 k-mesh for the density of states): 37 s on 16 vCPUs (Intel Xeon)."]}}